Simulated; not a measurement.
{"formula": "SrCaU2O8", "space_group": "R-3m", "property": "band gap", "method": {"name": "HSE06, without phonons or spin–orbit coupling, but for the values that name the coupling", "program": "dft", "known_error": "In our three tests on gaps that end in an empty f level, HSE06 without spin–orbit coupling lay 0 to 1.1 eV above the measured optical gap."}, "notes": ["HSE06's band edges were sought on its k-mesh, at points where the ground state's bands lie at or near their edges, and where its own levels pointed to a narrower gap. So a place that symmetry doesn't fix is usually taken from those bands, and is only rough.", "The change that spin–orbit coupling makes to the gap is from HSE06 made self-consistent with it.", "Coordinates of k are in the reciprocal axes of the conventional cell."], "values": {"band_gap_eV": 3.67, "gap_type": "indirect", "valence_top_at": "near k = (0.21, 0, 1.18)", "conduction_bottom_at": "zone-boundary point k = (0, 0.5, 1)", "least_direct_gap_eV": 4.01, "least_direct_gap_at": "near k = (0.23, 0.08, 1.34)", "band_gap_with_spin_orbit_eV": 3.49, "least_direct_gap_with_spin_orbit_eV": 3.77}, "structure": {"cell": {"a": 3.898, "c": 36.173}, "sites": [["Sr", "3a", 0, 0, 0], ["Ca", "3b", 0, 0, 0.5], ["U", "6c", 0, 0, 0.2474], ["O", "6c", 0, 0, 0.0721], ["O", "6c", 0, 0, 0.1932], ["O", "6c", 0, 0, 0.302], ["O", "6c", 0, 0, 0.4335]], "relaxed_in": "r²SCAN", "starting_structure": "a calculated one from the Materials Project"}, "ground_state": {"method": "r²SCAN", "program": "dft", "energy_above_hull_meV_per_atom": 1, "band_gap_eV": 2.41, "band_gap_with_spin_orbit_eV": 2.24, "magnetic_order": "none"}, "run_times": {"this_property": ["HSE06 single point with band energies, 2 runs (12 atoms, bands at 4 k-points): 18 s (25 k-points) and 71 s (100 k-points) on 16 vCPUs (AMD EPYC).", "HSE06+SOC single point with band energies (12 atoms, 25 k-points, bands at 4 k-points): 82 s on 16 vCPUs (AMD EPYC).", "Together these used 46 vCPU-minutes."]}}